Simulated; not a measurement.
{"formula": "TiO2", "space_group": "P4_2/mnm", "property": "the elastic constants, and the bulk, shear and Young's moduli", "method": {"name": "small strains, starting from the crystal as relaxed in r²SCAN", "program": "VASP 6.6.1", "run_in": "r²SCAN", "as_run": ["VASP strained the relaxed crystal, in r²SCAN."], "in_general": "The cell is strained slightly along each independent direction, its atoms are relaxed, and the elastic constants are read from the stresses, in the ground state's own method and magnetic order. The moduli are Hill's means for a dense polycrystal at 0 K. They say how a perfect crystal gives at first, and nothing of when it yields or breaks. Our DFT code, VASP or ABINIT gives the forces and stresses, and our own scripts fit the constants to them. Outside our DFT code they also relax the atoms, and they correct VASP's stress for its cutoff."}, "notes": ["VASP strained the relaxed crystal, in r²SCAN."], "structure": {"cell": {"a": 4.597, "c": 2.953}, "sites": [["Ti", "2a", 0, 0, 0], ["O", "4f", 0.3047, 0.3047, 0]], "relaxed_in": "r²SCAN", "starting_structure": "a measured one from the Crystallography Open Database"}, "values": {"bulk_modulus_in_GPa": 234, "shear_modulus_in_GPa": 119, "Young's_modulus_in_GPa": 305}, "notes_on_the_results": {"notes": ["Elastic constants in GPa (atoms relaxed under strains of about 1%, x along a and y in the plane of a and b): C₁₁ = 288, C₁₂ = 197, C₁₃ = 165, C₃₃ = 517, C₄₄ = 128, C₆₆ = 236.", "A polycrystal, by Hill's mean: bulk modulus 234 GPa, shear modulus 119 GPa, Young's modulus 305 GPa, Poisson's ratio 0.28."]}, "run_times": {"this_calculation": ["The learned potential PET-OMat, finite-difference Hessian to precondition DFT's relaxation, 5 runs (6 atoms): 8 to 9 s each on 4 vCPUs (AMD EPYC), summing to 41 s.", "VASP, r²SCAN relaxation in a fixed cell for the elastic constants, 2 runs (6 atoms, 300 k-points, 4 steps): 1.7 to 2.1 min each on 16 vCPUs (AMD EPYC).", "VASP, r²SCAN relaxation in a fixed cell for the elastic constants, 3 runs (6 atoms, 300 k-points, 2 steps): 2.4 to 3.4 min each on 4 vCPUs (AMD EPYC), summing to 8.2 min.", "Together these used 96 vCPU-minutes."]}}